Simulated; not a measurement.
{"formula": "AgIn3As2S2", "space_group": "P-4m2", "property": "piezoelectric response", "method": {"name": "r²SCAN+rVV10, from the Berry phases and stresses of strained cells, the Born charges and the vibrations at Γ, at 0 K, with the response to a field in r²SCAN", "program": "dft", "known_error": "In our tests of r²SCAN on three crystals like wurtzite, d₃₃ was 2 to 20% from the measured one, and a soft crystal's coefficients, or those whose electrons' and atoms' parts largely cancel, can be much further off."}, "notes": ["The coefficients are the independent ones of one domain, in Voigt's notation, with x along a and y in the plane of a and b. e is for a held strain, and d for a free crystal.", "The remaining notes are on the crystal's structure and ground state.", "r²SCAN+rVV10 puts Cu's and Ag's filled d levels too high, so such a compound's gap is typically 0.6 to 1.1 eV too narrow, and can close."], "caution": "Some of these results are doubtful; see the notes after them.", "structure": {"cell": {"a": 4.205, "c": 11.831}, "sites": [["Ag", "1a", 0, 0, 0], ["In", "1d", 0, 0, 0.5], ["In", "2f", 0.5, 0.5, 0.2386], ["As", "2g", 0, 0.5, 0.3689], ["S", "2g", 0, 0.5, 0.8788]], "relaxed_in": "r²SCAN+rVV10", "starting_structure": "a calculated one, made by putting other elements into a structure from the Materials Project or the Crystallography Open Database and relaxing it with the learned potential PET-OMat"}, "values": {"largest_longitudinal_e_C_per_m2": null, "largest_longitudinal_d_pC_per_N": null, "largest_shear_d_pC_per_N": null, "size_of_hydrostatic_d_pC_per_N": null, "largest_longitudinal_g_mV_m_per_N": null, "largest_thickness_coupling_k2_percent": null, "largest_shear_thickness_coupling_k2_percent": null, "largest_clamped_film_e31f_C_per_m2": null, "largest_harvesting_figure_GPa": null, "e_C_per_m2": null, "d_pC_per_N": null}, "ground_state": {"method": "r²SCAN+rVV10", "program": "dft", "energy_above_hull_meV_per_atom": 42, "magnetic_order": "none"}, "notes_on_the_results": {"notes": ["The numbers that follow are only as calculated, and are too unsure to count as results. In r²SCAN+rVV10 the least direct gap is only 0.18 eV, under our limit of 0.3 eV, below which the response to a field may not be converged.", "Piezoelectric stress coefficients, with x along a and y in the plane of a and b: e₁₅ = 0.23 and e₃₁ = 0.13 C/m². Strain coefficients, for a free crystal, as calculated but too unsure to count: d₁₅ = 10.3 and d₃₁ = 2.0 pC/N.", "Elastic constants, with the atoms free and no field: C₁₁ = 101, C₁₂ = 34.7, C₁₃ = 51.7, C₃₃ = 73.6, C₄₄ = 21.9 and C₆₆ = 13.0 GPa.", "The longitudinal e is largest in size along (x, y, z) = (0.82, 0.00, 0.58), at +0.22 C/m². Of that, −0.88 comes from the electrons with the atoms held, and +1.10 from the atoms' shifts.", "A plate's most nearly longitudinal thickness vibration has a coupling k² of up to 0.4%, with the plate's normal along (x, y, z) = (0.78, 0.00, 0.63). Along it, the static permittivity with the cell held is 13.8, and the stiffness against stretching is 94 GPa. A shear thickness vibration's k² is up to 1.7%, with the normal along a. Its motion is along (x, y, z) = (0.00, 0.00, 1.00), with an e of 0.23 C/m² in size and a stiffness at zero field of 21.9 GPa. The static permittivity along that normal is 14.9.", "In a film that its substrate holds in the plane, the transverse coefficient e₃₁,f, which is the charge on its faces for a stretch in the plane, is up to 0.25 C/m² in size, with the film's normal along (x, y, z) = (0.80, 0.00, 0.59). With that normal, e₃₁,f is −0.25 C/m² for a stretch along (x, y, z) = (−0.59, 0.00, 0.80), against −0.19 for one across that. Of the −0.25, +0.91 comes from the electrons with the atoms held, and −1.16 from the atoms' shifts. The harvesting figure e₃₁,f²/ε is up to 0.5 GPa, with the normal along (x, y, z) = (0.80, 0.00, 0.61), where the film's relative permittivity is 13.9.", "In size, the largest longitudinal d is 4.7 pC/N, along (x, y, z) = (0.82, 0.00, 0.58). The largest voltage coefficient g of a plate with electrodes on its faces, which is d over the free crystal's permittivity, both along its normal, is 37.8 mV m/N, along (x, y, z) = (0.80, 0.00, 0.61). The largest shear coefficient of any cut is 10.3 pC/N in size, with the field along a, and the shear in a plane that contains the field. The crystal isn't polar, so an equal pressure on all sides gives no polarisation.", "The electrons' and the atoms' parts largely cancel, so e and the figures that follow from it are rough."]}, "run_times": {"this_property": ["r²SCAN+rVV10 finite-difference Γ-point phonons with their ground state (8 atoms, 196 k-points): 96 s on 16 vCPUs (AMD EPYC).", "r²SCAN DFPT permittivity and Born charges with their ground state (8 atoms, 196 k-points, 2,166-point k-mesh for the density and further k-points of its own for the field's response): 88 s on 16 vCPUs (AMD EPYC).", "r²SCAN+rVV10 single point with Berry-phase polarisation (8 atoms, 484 k-points): 81 s on 4 vCPUs (AMD EPYC).", "r²SCAN+rVV10 single point with Berry-phase polarisation, 4 runs (8 atoms, 484 k-points): 38 to 78 s each on 16 vCPUs (AMD EPYC), summing to 3.9 min.", "Together these used 1.9 vCPU-hours."]}}